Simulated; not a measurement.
{"formula": "MgB2C2", "space_group": "Cmce", "property": "point defect", "of": {"defect": "B on C's site", "site": ["C", "8f", 0, 0.0795, 0.7696]}, "method": {"name": "r²SCAN supercell at one k-point, searched from several starting structures in PBEsol, corrected for its size, and set against HSE06's band edges", "program": "VASP 6.6.1, with our DFT code for the band edges and the permittivity, and pydefect 0.10.1 for the correction", "known_error": "This sort of defect wasn't checked systematically, but donors' levels deeper than 0.1 eV were 0.4 eV from measured ones on average, and anion vacancies' 0.6 eV; formation energies were 0.5 eV off for Schottky and Frenkel pairs, nearly all in halides, and a like calculation of neutral oxygen vacancies was 0.8 eV off."}, "notes": ["The remaining notes are on the crystal's structure and ground state.", "The gap in r²SCAN is typically 20 to 30% too narrow, by our tests."], "caution": "Some of these results are doubtful; see the notes after them.", "values": {"host_band_gap_eV": 1.89, "stable_charges": [0, -1], "further_charges_may_be_stable": true, "transition_levels": [{"charges": "0/-1", "above_valence_band_eV": 0.74, "below_conduction_band_eV": 1.15}], "formation_energy_with_fermi_level_at_valence_band_top_eV": {"0": 1.98, "-1": 2.72}, "formation_energy_with_fermi_level_in_mid_gap_eV": 1.78, "growth_for_these_energies": {"favours_the_defect": "most", "chemical_potentials_from_elements_at_0_K_eV": {"B": -0.18, "C": -0.29}, "in_equilibrium_with": ["solid MgB₂ from the Materials Project", "solid MgB₁₂C₂ from the Materials Project"]}, "opposite_growth": {"chemical_potentials_from_elements_at_0_K_eV": {"B": -0.57, "C": 0.0}, "in_equilibrium_with": ["elemental C", "elemental Mg"], "adds_to_formation_energy_eV": 0.68}, "unpaired_electrons": {"0": 1, "-1": 0}}, "structure": {"cell": {"a": 10.881, "b": 9.429, "c": 7.413}, "sites": [["Mg", "8d", 0.1523, 0, 0], ["Mg", "8f", 0, 0.221, 0.4893], ["B", "8e", 0.25, 0.0941, 0.25], ["B", "8f", 0, 0.0883, 0.2242], ["B", "16g", 0.1278, 0.1592, 0.7448], ["C", "8e", 0.25, 0.4267, 0.25], ["C", "8f", 0, 0.0795, 0.7696], ["C", "16g", 0.1245, 0.1746, 0.2238]], "relaxed_in": "r²SCAN", "starting_structure": "a calculated one from the Materials Project"}, "ground_state": {"method": "r²SCAN", "program": "our DFT code", "energy_above_hull_meV_per_atom": 0, "magnetic_order": "none"}, "notes_on_the_results": {"notes": ["Charges from +1 to −1 were calculated, in a supercell of 120 atoms whose images lie 10.3 Å apart. There, at one mean-value k-point, away from Γ, VASP relaxed eight defect structures with PBEsol, and then, with r²SCAN, the best at each charge that the defect held. A relaxation stops, often at its first step in the second functional, once it is predicted to gain under 4 meV more in the first or 8 meV in the second, and that gain is counted. One that runs out of steps may have up to 50 meV left. The size correction (after Kumagai and Oba) uses a static permittivity of 9.4 to 14.5 by axis. Of three sites it is on the one that is lowest at a charge of −1, by 0.30 and 0.82 eV in PBEsol. Its other charges were started only there, and on another site its levels may differ.", "Aligned by the mean electrostatic potential, HSE06's valence-band top lies 0.53 eV below r²SCAN's, and its conduction-band bottom 0.06 eV above r²SCAN's, whose gap is 1.31 eV with the supercell's settings. Unless it is said below, a deep level stays put while those edges move, so its depth changes by that edge's shift.", "It isn't clear whether one of its orbitals shifts with a band edge from r²SCAN to HSE06, which leaves its donor level (between 1.56 and 1.89 eV below the conduction-band bottom) unsettled.", "At a charge of −1, it has 3 B at 1.66 Å and 4 Mg at 2.37 to 2.47 Å, where C had 3 B at 1.59 Å and 4 Mg at 2.49 Å. At a charge of 0, with one unpaired electron and 34% of the atoms' spin on two B, it has 3 B at 1.64 to 1.71 Å and 4 Mg at 2.43 to 2.48 Å, where C had 3 B at 1.59 Å and 4 Mg at 2.49 Å. At a charge of +1, it has 3 B at 1.63 to 1.75 Å and 2 Mg at 2.46 Å, where C had 3 B at 1.59 Å and 2 Mg at 2.48 Å.", "The following capture's numbers are only for information, and aren't settled, since its level may in truth be shallow. At a charge of 0 the defect can capture an electron from the conduction-band bottom, which frees 1.15 eV. The atoms then move, by 0.9 amu^½ Å in mass-weighted distance, and give 0.38 eV to phonons, so the emission peaks at 0.77 eV. Of that relaxation, 0.08 eV is the correction for the cell's size, mostly for the ions' polarisation beyond it. The motion and its forces are only those within the cell. By the forces that set off that motion, the phonons' mean energy is 104 meV, and so the Huang–Rhys factor is 3.7. That makes the band 0.47 eV wide at half its height in the cold, and 0.48 eV at 300 K. The two states' parabolas cross 0.39 eV up, which is the classical barrier to capture without light. Any error in HSE06's gap passes into these energies.", "The energy at a charge of +1 turns on whether one of its orbitals shifts with a band edge from r²SCAN to HSE06, so neither that nor its levels are settled. Whether a charge more positive than 0 is stable isn't known, since that turns on an energy that this method can't give.", "These numbers aren't settled, and are only for information. With the Fermi level at the valence-band top, the formation energy came out at 1.65 eV at a charge of +1. Counted from the valence-band top, the runs put the level (+1/0) at 0.33 eV.", "The depth of the level (0/−1) is nearly all the valence-band top's move to HSE06's and the size correction, so it may in truth be shallow. Only the nearest neighbours are listed, so longer bonds may be left out."]}, "run_times": {"this_property": ["Our DFT code, r²SCAN single point (40 atoms, 32 k-points): 12 s on 4 vCPUs (AMD EPYC).", "Our DFT code, HSE06 single point with band energies (40 atoms, 48 k-points, bands at 3 k-points): 4.1 min on 16 vCPUs (AMD EPYC).", "Our DFT code, r²SCAN single point with band energies (40 atoms, 48 k-points, bands at 4 k-points): 7 s on 16 vCPUs (AMD EPYC).", "Our DFT code, r²SCAN DFPT Γ-point phonons, permittivity and Born charges with their ground state (40 atoms, 72 k-points, further k-points of its own for the field's response): 3.1 min on 16 vCPUs (AMD EPYC).", "pydefect, finite-size charge corrections, 15 runs: 2 to 8 s each on 4 vCPUs, summing to 48 s.", "Its runs, timed or not, include those on the perfect crystal, and any on an element, but not those behind its hull of competing phases."]}}